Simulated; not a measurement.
{"formula": "Ba2Ge2Te5", "space_group": "Pna2_1", "property": "point defect", "of": {"defect": "As on Te's site", "site": ["Te", "4a", 0.0551, 0.6774, 0.9483]}, "method": {"name": "HSE06 supercell at one k-point, with the atoms held where r²SCAN+rVV10 left them after a search in PBEsol, and corrected for its size", "program": "VASP 6.6.1, with our DFT code for the band gap and the permittivities, and pydefect 0.10.1 for the correction"}, "notes": ["Charges from +1 to −1 were calculated, in a supercell of 72 atoms whose images lie 13.6 Å apart. There, at one mean-value k-point, away from Γ, VASP relaxed ten defect structures with PBEsol, and then, with r²SCAN+rVV10, the best at each charge that the defect held. A relaxation stops, often at its first step in the second functional, once it is predicted to gain under 4 meV more in the first or 8 meV in the second, and that gain is counted. One that runs out of steps may have up to 50 meV left. The size correction (after Kumagai and Oba) uses a static permittivity of 13.5 to 14.6 by axis. Of three sites it is on the one that is lowest at a charge of −1, by 0.63 and 0.71 eV in PBEsol. Its other charges were started only there, and on another site its levels may differ. Of the five sites that Te has, only three were calculated.", "Only the nearest neighbours are listed, so longer bonds may be left out.", "The remaining notes are on the crystal's structure and ground state.", "Without spin–orbit coupling, a narrow gap in r²SCAN+rVV10 of a compound of Sb, Te, Hg or Tl can be too wide as well as too narrow."], "values": {"host_band_gap_eV": 1.35, "stable_charges": [0, -1], "transition_levels": [{"charges": "0/-1", "above_valence_band_eV": 0.33, "below_conduction_band_eV": 1.02}]}, "structure": {"cell": {"a": 13.426, "b": 9.211, "c": 9.993}, "sites": [["Ba", "4a", 0.1658, 0.1044, 0], ["Ba", "4a", 0.181, 0.0613, 0.4829], ["Ge", "4a", 0.0223, 0.3213, 0.6901], ["Ge", "4a", 0.0634, 0.5246, 0.3563], ["Te", "4a", 0.0044, 0.9545, 0.2382], ["Te", "4a", 0.0551, 0.6774, 0.9483], ["Te", "4a", 0.0811, 0.7013, 0.5549], ["Te", "4a", 0.2116, 0.3766, 0.2624], ["Te", "4a", 0.2151, 0.3441, 0.7178]], "relaxed_in": "r²SCAN+rVV10", "starting_structure": "a calculated one from the Materials Project"}, "ground_state": {"method": "r²SCAN+rVV10", "program": "our DFT code", "energy_above_hull_meV_per_atom": 0, "magnetic_order": "none"}, "notes_on_the_results": {"notes": ["VASP then ran HSE06 on three of the defect's structures and on the perfect cell, with the atoms held. Those are the states that were stable in r²SCAN or might become so, and the hybrid hasn't tested any other charge. The valence-band top is the perfect cell's highest level, moved by r²SCAN's step from its k-point to the true top, and the gap of 1.3 eV is HSE06's by our DFT code. These values leave out spin–orbit coupling, which narrows the ground state's gap by 0.04 eV.", "As the Fermi level rises through the gap, the defect's charge goes from 0 to −1. (0/−1) lies 0.33 eV above the valence-band top and 1.02 eV below the conduction-band bottom. No positive state was found to be stable in the gap (though the crossing (+1/0) lies only 0.11 eV inside the valence band).", "Counting from the valence-band top, the study from r²SCAN+rVV10's energies, in the same gap, has (0/−1) at 0.41 eV.", "At a charge of −1, it has 2 Ge at 2.40 Å, where Te had 2 Ge at 2.62 Å. At a charge of 0, with one unpaired electron and 43% of the atoms' spin on one As, it has 2 Ge at 2.41 Å, where Te had 2 Ge at 2.62 Å."], "on_the_method": {"known_error": "Only two deep acceptors' levels were checked, which were 0.06 and 0.13 eV deeper than measured."}}, "run_times": {"this_property": ["Our DFT code, r²SCAN single point (36 atoms, 8 k-points): 46 s on 4 vCPUs (AMD EPYC).", "Our DFT code, r²SCAN single point (36 atoms, 36 k-points): 34 s on 16 vCPUs (AMD EPYC).", "Our DFT code, r²SCAN single point with band energies, 4 runs (36 atoms, 8 k-points): from 39 s (bands at 14 k-points) to 1.8 min (bands at 53 k-points) on 16 vCPUs (AMD EPYC), summing to 4.3 min.", "Our DFT code, HSE06 single point with band energies (36 atoms, 4 k-points, bands at 3 k-points): 6.3 min on 32 vCPUs (Intel Xeon).", "Our DFT code, r²SCAN single point with band energies (36 atoms, 24 k-points, bands at 4 k-points): 44 s on 16 vCPUs (Intel Xeon).", "Our DFT code, r²SCAN DFPT Γ-point phonons, permittivity and Born charges with their ground state (36 atoms, 24 k-points, further k-points of its own for the field's response): 23 min on 16 vCPUs (Intel Xeon).", "pydefect, finite-size charge corrections, 12 runs: 2 to 3 s each on 4 vCPUs, summing to 32 s.", "Its runs, timed or not, include those on the perfect crystal, and the semilocal search for the defect's structures."]}}